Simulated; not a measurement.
{"material": "amorphous SiO₂/largely crystalline HfO₂ with an oxide layer of 50% Po and 50% Ta", "family": "dipole layers between amorphous silica and largely crystalline hafnia", "design": {"dopant": "Po", "codopant": "Ta", "share": 50}, "added_cations_1e14_per_cm2": {"Po": 3.63, "Ta": 3.63}, "method": "Learned potentials made this structure. NEP89 quenched the two films, and PET-MAD relaxed them, and then, with every mass set to 25 u, melted the middle of the stack at 5000 K, held it at 3200 K for 4.5 ps, cooled it to 1400 K in 9 ps and then to 100 K, and relaxed it. r²SCAN at 500 eV (PAW, Γ point, dipole correction) then relaxed it for up to 12 steps, towards 0.12 eV/Å. Atoms tagged 0 stayed where the potentials put them, and those tagged 2 moved as one body. The undoped stacks' and crystalline oxides' values were calculated beforehand in the DFT code, with the same PAW files. A threshold shift is the vacuum step of a blank, which is the same stack with a layer of HfO₂, less this stack's.", "check_against_measurements": "This method missed its check: for six elements, differences between mean shifts were 0.32 V off, where 0.25 was allowed and predicting no change gives 0.44. That supports a large change's direction, and not its size. The other quantities are unchecked. No measured shift was compared for Po.", "limits": "There is no silicon channel, gate metal or fixed charge, and the layer was put at the interface by hand. The potentials have no explicit long-range electrostatics. PET-MAD's energies favour large dipoles more than r²SCAN's do, so it probably exaggerates differences between layers. The slab's free faces can set its gap. The melt's height is fixed by an assumed volume for each oxide, which the added thickness mostly repeats.", "note": "This is one small glass. Its step scatters from glass to glass by 0.6 to 1.2 V, depending on the layer, so only the mean of many is a prediction. A state's shares are as the DFT code divides it among the atoms, and another division would give other shares.", "zero_of_the_shifts": "The blank only adds HfO₂ to HfO₂, which should shift nothing, yet its vacuum step lies 0.26 ± 0.05 V from that of the stack with no layer, for an unknown cause. So the zero of these shifts is unsure by about that much, and those from the blank were mostly more negative than the measured ones.", "threshold_shift_of_all_cells_V": {"mean": -0.796, "standard_error": 0.076, "cells": 125, "mean_from_the_stack_with_no_layer": -0.512}, "r2SCAN": {"vacuum_step_hafnia_less_silica_eV": -3.747, "slab_gap_eV": 0.621, "highest_filled_state_shares": {"Si": 0.06, "O": 0.94, "Hf": 0.0, "Ta": 0.0, "Po": 0.0}, "lowest_empty_state_shares": {"Si": 0.0, "O": 0.38, "Hf": 0.13, "Ta": 0.4, "Po": 0.08}, "threshold_shift_V": 2.374, "largest_force_left_eV_per_angstrom": 0.339, "dopants": {"Po": {"effective_coordination_number": 4.4, "oxygen_bond_angstrom": 2.137, "share_of_its_oxygens_on_Si": 0.12, "share_of_its_oxygens_on_Hf": 0.71}, "Ta": {"effective_coordination_number": 5.1, "oxygen_bond_angstrom": 1.959, "share_of_its_oxygens_on_Si": 0.27, "share_of_its_oxygens_on_Hf": 0.55}}, "Si_O_Si_bridges": 42, "oxygens_on_one_Si": 12, "O_O_bonds": 0}, "structure_from_the_learned_potentials": {"cell_angstrom": [10.5, 10.5, 30.0], "elements": "Si Si Si O Si O Si O O O O Si Si Si Si O O Si O Si Si O O Si O Si O O Si O O Si O Si O Si Si O Si Si Si O O O O O O O O Si O O O O Si O O O O O O O O O O O O O O O O O O Hf Hf O O O O O O O O O Hf O O O O O O O O Hf O O O Hf O Hf O O Hf O Hf Hf Hf O O O Hf O O Hf Hf O O Hf O O Hf Hf O O O Hf Hf O O Hf Hf O Hf O O O O Hf Hf O O Hf O O O Ta Ta Ta O O O O Po Po O Po O O O O Po O O O Ta O O O O O", "tags": "10111100011101110101110110100110100001000111000001010100100100000101011121111211211122212221211122121122112222222211222211212111121121211212122111111111111111111111111111", "positions_angstrom": [[2.808, 7.687, 12.472], [4.583, 10.281, 6.349], [4.516, 6.075, 10.704], [0.952, 0.578, 11.292], [10.459, 8.457, 15.826], [8.279, 4.216, 10.377], [7.96, 3.932, 8.734], [3.571, 0.845, 5.591], [2.392, 4.998, 7.853], [5.399, 10.344, 13.613], [5.729, 6.808, 9.899], [7.046, 6.877, 13.494], [2.43, 1.911, 6.108], [4.622, 1.325, 13.201], [4.412, 3.031, 10.709], [3.204, 0.525, 10.066], [4.439, 0.126, 7.952], [0.332, 6.216, 13.458], [9.932, 1.533, 7.607], [8.464, 5.502, 11.395], [10.029, 10.441, 10.942], [4.113, 6.809, 12.088], [4.771, 2.489, 9.13], [2.488, 0.145, 11.445], [4.981, 4.547, 10.86], [3.667, 1.329, 8.753], [3.174, 6.306, 9.871], [2.744, 3.464, 5.68], [8.448, 7.494, 6.906], [0.718, 7.837, 17.142], [3.145, 0.78, 12.79], [3.612, 7.319, 6.636], [7.238, 1.665, 20.24], [7.721, 10.218, 6.167], [0.664, 5.128, 5.987], [2.115, 6.365, 8.684], [6.062, 6.389, 8.374], [7.792, 0.632, 14.504], [2.249, 4.91, 6.228], [8.604, 1.15, 8.461], [9.87, 1.815, 6.003], [4.792, 2.164, 14.575], [10.268, 8.947, 10.355], [8.805, 6.778, 10.481], [9.361, 3.34, 5.666], [0.924, 1.578, 5.538], [7.606, 2.42, 8.276], [9.434, 7.773, 8.184], [8.337, 8.736, 5.865], [9.96, 7.53, 9.657], [4.711, 6.505, 7.514], [2.833, 3.031, 10.88], [7.852, 10.403, 7.78], [7.958, 8.152, 13.085], [9.651, 4.77, 6.41], [9.295, 4.494, 7.982], [0.722, 6.549, 9.466], [6.132, 10.405, 5.822], [3.072, 6.178, 5.58], [9.311, 7.088, 18.888], [4.128, 8.732, 6.05], [7.008, 7.414, 7.6], [8.808, 6.131, 6.075], [6.715, 4.896, 8.364], [2.352, 7.602, 7.646], [9.243, 10.443, 12.347], [8.712, 0.802, 5.424], [2.621, 9.02, 11.602], [2.51, 1.845, 7.735], [9.142, 0.843, 9.933], [7.105, 5.815, 12.261], [9.653, 5.491, 12.578], [8.579, 1.615, 24.503], [3.349, 3.199, 20.403], [8.282, 10.21, 20.401], [4.116, 5.138, 20.757], [4.43, 10.215, 18.791], [8.549, 3.366, 22.548], [9.432, 4.976, 16.769], [4.024, 4.611, 15.026], [0.894, 8.601, 24.576], [4.363, 8.681, 21.009], [4.517, 1.495, 20.851], [4.437, 7.105, 18.985], [4.703, 5.103, 23.032], [8.582, 8.607, 24.512], [8.546, 10.354, 22.556], [3.871, 4.92, 17.555], [5.823, 3.357, 22.736], [3.333, 1.608, 24.515], [8.552, 6.865, 22.547], [2.019, 1.492, 20.542], [0.579, 6.86, 22.747], [8.35, 3.376, 20.503], [8.84, 8.568, 16.216], [9.684, 1.611, 20.942], [3.334, 8.598, 24.503], [7.293, 6.856, 24.129], [5.694, 7.627, 13.987], [9.959, 5.111, 23.034], [6.29, 1.782, 17.092], [0.424, 1.902, 17.201], [7.287, 3.361, 24.129], [3.3, 6.837, 22.555], [3.173, 7.083, 20.506], [3.158, 10.324, 20.378], [9.959, 8.606, 23.046], [3.293, 10.36, 22.558], [3.294, 3.348, 22.549], [3.332, 5.094, 24.509], [9.96, 1.609, 23.041], [0.892, 1.609, 24.571], [0.89, 5.109, 24.567], [7.29, 10.358, 24.137], [5.47, 5.329, 18.769], [1.599, 3.599, 19.486], [0.571, 3.359, 22.75], [2.044, 10.355, 24.146], [6.144, 8.604, 24.56], [0.572, 10.356, 22.763], [7.85, 6.079, 16.68], [0.44, 1.593, 19.236], [6.138, 5.108, 24.558], [9.592, 5.176, 20.918], [8.58, 5.115, 24.499], [4.785, 3.101, 16.299], [5.71, 1.322, 18.945], [4.999, 3.281, 19.11], [6.981, 10.085, 18.74], [2.042, 6.851, 24.139], [0.451, 8.566, 19.04], [1.884, 8.784, 20.462], [4.702, 1.608, 23.038], [9.736, 10.314, 19.029], [6.14, 1.614, 24.562], [6.808, 7.007, 18.226], [6.214, 9.442, 16.257], [4.71, 8.602, 23.036], [5.537, 8.604, 18.068], [5.818, 10.358, 22.752], [7.226, 8.375, 20.637], [2.043, 3.355, 24.137], [5.825, 6.853, 22.738], [1.711, 2.05, 15.049], [4.447, 7.809, 16.472], [4.598, 8.937, 14.872], [2.001, 0.737, 16.438], [8.29, 6.865, 20.451], [9.705, 8.516, 20.895], [6.453, 4.676, 17.093], [3.409, 10.218, 15.685], [7.173, 5.171, 20.15], [7.904, 0.113, 16.406], [0.225, 3.394, 15.507], [9.506, 3.187, 18.951], [0.311, 5.035, 18.623], [3.406, 1.951, 17.183], [3.087, 8.111, 14.041], [1.434, 6.828, 12.452], [5.179, 2.139, 11.907], [2.916, 5.898, 16.002], [1.469, 4.402, 16.834], [7.604, 6.107, 14.792], [1.06, 5.038, 14.356], [7.482, 9.97, 12.816], [6.717, 10.168, 11.274], [0.007, 7.41, 14.556], [1.691, 10.451, 18.392], [1.554, 6.641, 19.402], [0.614, 9.947, 15.694]]}, "structure_after_r2SCAN": {"cell_angstrom": [10.5, 10.5, 30.0], "elements": "Si Si Si O Si O Si O O O O Si Si Si Si O O Si O Si Si O O Si O Si O O Si O O Si O Si O Si Si O Si Si Si O O O O O O O O Si O O O O Si O O O O O O O O O O O O O O O O O O Hf Hf O O O O O O O O O Hf O O O O O O O O Hf O O O Hf O Hf O O Hf O Hf Hf Hf O O O Hf O O Hf Hf O O Hf O O Hf Hf O O O Hf Hf O O Hf Hf O Hf O O O O Hf Hf O O Hf O O O Ta Ta Ta O O O O Po Po O Po O O O O Po O O O Ta O O O O O", "tags": "10111100011101110101110110100110100001000111000001010100100100000101011121111211211122212221211122121122112222222211222211212111121121211212122111111111111111111111111111", "positions_angstrom": [[2.749, 7.606, 12.316], [4.583, 10.281, 6.349], [4.515, 6.008, 10.676], [0.892, 0.551, 11.291], [10.353, 8.395, 15.48], [8.267, 4.134, 10.372], [7.96, 3.932, 8.734], [3.571, 0.845, 5.591], [2.392, 4.998, 7.853], [5.327, 10.177, 13.481], [5.73, 6.778, 9.912], [7.047, 6.801, 13.461], [2.43, 1.911, 6.108], [4.565, 1.186, 13.05], [4.361, 2.986, 10.714], [3.172, 0.393, 9.983], [4.439, 0.126, 7.952], [0.34, 6.068, 13.295], [9.932, 1.533, 7.607], [8.466, 5.403, 11.358], [9.973, 10.418, 10.931], [4.112, 6.785, 12.048], [4.771, 2.489, 9.13], [2.426, 0.097, 11.342], [4.98, 4.495, 10.889], [3.667, 1.329, 8.753], [3.159, 6.281, 9.882], [2.744, 3.464, 5.68], [8.448, 7.494, 6.906], [0.453, 7.638, 16.81], [3.092, 0.611, 12.745], [3.612, 7.319, 6.636], [6.716, 1.142, 20.064], [7.721, 10.218, 6.167], [0.664, 5.128, 5.987], [2.115, 6.365, 8.684], [6.062, 6.389, 8.374], [7.593, 0.657, 14.377], [2.249, 4.91, 6.228], [8.604, 1.15, 8.461], [9.87, 1.815, 6.003], [4.684, 1.97, 14.463], [10.189, 8.909, 10.401], [8.821, 6.708, 10.502], [9.361, 3.34, 5.666], [0.924, 1.578, 5.538], [7.606, 2.42, 8.276], [9.434, 7.773, 8.184], [8.337, 8.736, 5.865], [9.942, 7.501, 9.65], [4.711, 6.505, 7.514], [2.842, 2.829, 11.0], [7.852, 10.403, 7.78], [7.936, 8.086, 13.08], [9.651, 4.77, 6.41], [9.295, 4.494, 7.982], [0.724, 6.553, 9.472], [6.132, 10.405, 5.822], [3.072, 6.178, 5.58], [8.886, 6.529, 18.39], [4.128, 8.732, 6.05], [7.008, 7.414, 7.6], [8.808, 6.131, 6.075], [6.715, 4.896, 8.364], [2.352, 7.602, 7.646], [9.184, 10.439, 12.357], [8.712, 0.802, 5.424], [2.503, 8.947, 11.498], [2.51, 1.845, 7.735], [9.1, 0.843, 9.951], [7.139, 5.712, 12.282], [9.654, 5.279, 12.528], [8.04, 1.106, 24.157], [2.927, 2.689, 19.992], [7.821, 9.848, 20.086], [3.59, 4.673, 20.441], [4.04, 9.629, 18.532], [8.009, 2.857, 22.202], [9.072, 4.245, 16.428], [3.883, 4.493, 14.962], [0.355, 8.092, 24.23], [3.824, 8.182, 20.694], [4.001, 0.973, 20.518], [4.018, 6.672, 18.695], [4.164, 4.594, 22.686], [8.043, 8.098, 24.166], [8.007, 9.845, 22.21], [3.474, 4.435, 17.469], [5.284, 2.848, 22.39], [2.794, 1.099, 24.168], [8.012, 6.356, 22.201], [1.522, 1.022, 20.289], [0.039, 6.351, 22.401], [7.743, 2.875, 20.182], [8.819, 8.785, 15.846], [9.164, 1.088, 20.621], [2.795, 8.089, 24.157], [6.753, 6.347, 23.783], [5.644, 7.49, 13.878], [9.42, 4.602, 22.688], [5.927, 1.513, 16.915], [0.147, 1.586, 16.915], [6.748, 2.852, 23.783], [2.76, 6.328, 22.208], [2.671, 6.597, 20.158], [2.66, 9.846, 20.028], [9.42, 8.097, 22.699], [2.754, 9.851, 22.212], [2.755, 2.839, 22.203], [2.793, 4.585, 24.163], [9.42, 1.1, 22.695], [0.353, 1.1, 24.225], [0.35, 4.6, 24.22], [6.751, 9.849, 23.791], [5.062, 4.894, 18.652], [1.092, 3.124, 19.263], [0.032, 2.85, 22.404], [1.504, 9.846, 23.8], [5.604, 8.095, 24.214], [0.033, 9.847, 22.417], [7.588, 5.481, 16.618], [-0.012, 1.16, 18.957], [5.599, 4.598, 24.212], [9.146, 4.71, 20.538], [8.04, 4.606, 24.153], [4.418, 2.816, 16.161], [5.182, 0.883, 18.63], [4.889, 2.913, 19.146], [6.587, 9.737, 18.465], [1.503, 6.342, 23.793], [-0.04, 8.058, 18.698], [1.379, 8.292, 20.098], [4.163, 1.099, 22.692], [9.335, 9.845, 18.731], [5.601, 1.105, 24.216], [6.509, 6.485, 18.189], [6.068, 9.144, 16.1], [4.171, 8.093, 22.69], [5.27, 8.173, 17.87], [5.279, 9.849, 22.406], [6.727, 7.967, 20.306], [1.504, 2.846, 23.791], [5.285, 6.344, 22.392], [2.083, 2.07, 15.316], [4.292, 7.462, 16.239], [4.534, 8.775, 14.688], [1.925, 0.425, 16.39], [7.784, 6.46, 20.046], [9.211, 7.911, 20.516], [6.037, 4.251, 16.901], [3.457, 10.086, 15.74], [6.702, 4.737, 20.038], [7.629, 0.006, 16.219], [0.246, 3.127, 15.272], [8.937, 2.648, 18.667], [-0.166, 4.515, 18.442], [3.288, 1.601, 17.665], [2.973, 8.031, 13.922], [1.446, 6.646, 12.297], [5.232, 2.004, 11.847], [2.714, 5.68, 15.954], [1.131, 4.235, 16.708], [7.51, 6.098, 14.85], [1.035, 4.963, 14.321], [7.423, 9.886, 12.701], [6.747, 9.986, 11.124], [-0.095, 7.331, 14.26], [1.367, 10.113, 18.157], [1.063, 6.133, 19.018], [0.758, 9.767, 15.365]]}, "run_times": ["melt and quench of 2 cells with the learned potential PET-MAD, 64 runs (170 atoms): 2,126 to 9,686 s each on 4 vCPUs (AMD EPYC, Intel Xeon).", "r²SCAN relaxation, 126 runs (170 atoms): 477 to 2,727 s each on 16 vCPUs (AMD EPYC, Intel Xeon).", "HSE06 single point, 4 runs (170 atoms): 732 to 1,342 s each on 16 vCPUs (AMD EPYC, Intel Xeon)."]}